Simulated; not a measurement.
{"material": "amorphous Co₇₂B₁₂P₁₁Cr₅", "nominal_atomic_percent": {"B": 12.0, "Co": 72.0, "Cr": 5.0, "P": 11.0}, "how_its_cells_were_made": "The learned potential PET-OMat-S 1.0 cooled 4 melts of about 100 atoms (starting temperature 2400 to 2600 K) at 66 to 71 K/ps, with its pressure corrected to DFT's, to 45% of their starting temperature, and then to 300 K in a few ps. VASP, in r²SCAN at one k-point, with collinear spin from a ferromagnetic start, then relaxed each glass's atoms and volume at 0 K. So fast a quench leaves more disorder than a real glass has, and the composition may really crystallise or unmix.", "cell": "Number 2 of 4. One cell's values scatter about the glass's.", "atoms_in_the_cell": {"B": 12, "Co": 73, "Cr": 5, "P": 11}, "structure": {"method": "A learned potential's quench, relaxed in r²SCAN by VASP.", "cubic_cell_side_angstrom": 10.143, "positions_angstrom": {"B": [[6.69, 9.06, 6.3], [9.6, 4.3, 0.96], [5.97, 2.75, 3.32], [1.53, 0.08, 4.18], [0.51, 5.24, 2.12], [3.0, 7.73, 0.9], [9.37, 6.57, 4.83], [10.1, 2.73, 4.2], [2.37, 7.26, 2.61], [5.25, 0.15, 1.65], [8.49, 2.93, 1.5], [4.68, 1.47, 0.44]], "Co": [[0.49, 7.59, 6.07], [0.46, 6.93, 3.25], [7.3, 6.6, 9.79], [3.99, 3.44, 0.4], [6.69, 2.23, 5.43], [0.42, 3.25, 2.35], [5.83, 0.02, 9.71], [1.22, 6.75, 0.91], [2.1, 8.33, 4.33], [5.59, 7.2, 6.07], [2.99, 7.81, 6.57], [9.4, 4.83, 3.83], [7.91, 1.68, 9.31], [1.82, 4.86, 3.74], [8.56, 1.54, 7.07], [2.02, 2.14, 4.03], [7.19, 5.93, 7.48], [9.29, 9.46, 6.98], [8.89, 6.06, 1.47], [2.0, 1.69, 1.05], [3.5, 6.35, 4.48], [6.39, 2.46, 1.31], [1.71, 4.56, 7.87], [4.22, 1.9, 2.3], [0.29, 1.19, 5.58], [7.66, 4.08, 10.14], [4.6, 9.46, 7.57], [3.87, 5.59, 7.03], [6.6, 0.61, 7.51], [5.62, 5.07, 1.08], [3.27, 5.83, 9.55], [6.65, 8.3, 8.14], [8.74, 3.3, 5.62], [3.06, 8.4, 9.07], [8.07, 7.71, 5.82], [3.71, 3.55, 8.24], [9.87, 8.96, 4.34], [5.59, 3.76, 6.83], [2.11, 2.08, 6.92], [8.24, 0.88, 1.38], [5.74, 2.48, 9.03], [9.91, 2.5, 0.1], [3.29, 3.75, 5.67], [3.54, 9.82, 0.85], [5.37, 0.16, 5.42], [8.95, 7.4, 7.99], [8.28, 9.44, 9.47], [6.28, 0.76, 3.25], [4.42, 2.08, 4.65], [1.52, 4.36, 0.3], [8.14, 2.43, 3.42], [7.45, 5.37, 5.2], [4.53, 4.14, 3.33], [6.36, 8.56, 4.16], [6.79, 9.02, 1.5], [0.85, 8.9, 9.73], [9.48, 8.71, 1.64], [0.9, 3.79, 5.64], [5.78, 6.21, 3.52], [7.26, 4.45, 2.65], [2.81, 0.14, 5.89], [4.5, 1.68, 6.99], [8.11, 7.15, 3.38], [3.46, 1.04, 9.01], [9.54, 5.23, 9.2], [7.92, 0.16, 5.23], [0.42, 0.79, 8.37], [9.52, 5.44, 6.62], [3.57, 0.11, 3.53], [1.65, 9.18, 2.12], [7.65, 3.67, 7.77], [5.03, 7.61, 0.19], [3.45, 5.76, 1.81]], "Cr": [[4.42, 8.1, 2.55], [0.02, 0.89, 2.96], [10.03, 3.15, 7.84], [5.54, 5.0, 8.92], [1.26, 6.79, 8.35]], "P": [[1.53, 9.17, 7.52], [5.18, 5.06, 5.23], [4.71, 7.19, 8.19], [9.49, 7.38, 10.02], [6.6, 6.92, 1.71], [2.66, 3.51, 2.23], [0.16, 0.43, 0.63], [8.14, 9.65, 3.14], [1.84, 5.84, 6.0], [4.21, 8.52, 4.89], [1.79, 2.56, 9.13]]}}, "density": {"method": "The volume that VASP's r²SCAN gave after the learned potential's quench.", "known_error": "Against 31 measured amorphous metals it was 3% high on average, and its root-mean-square error in a change was 9%.", "g_per_cm3": 8.01}}